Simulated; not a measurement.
{"film": "Ti5Si3", "face": "Ti₅Si₃(0001)", "precursor": "Ti(CH3)2Cp2", "co_reactants": ["SiHCl3", "H2"], "abbreviations": {"CpH": "cyclopentadiene, C5H6", "Cp": "cyclopentadienyl, C5H5"}, "about": "A calculated cycle of thermal atomic layer deposition (ALD), in growth on one face of the film itself, so it says nothing of nucleation on another material. Its values are calculated, and use a measurement only where they say so. The precursor and the process may never have been tried, and volatility wasn't calculated. * marks an adsorbed species, (g) a gas and (s) a solid. Formulas show which atoms are joined, and no multiple bonds.", "caveat": "In rev-vdW-DF2's tests of this slab with Cl, CO and an adatom, a finer k-mesh than the energies' moved an energy of adsorption by up to 0.005 eV (0.2%), and more held layers by 0.08 eV (3.8%), where the percentages are of those energies' mean size. The moments lie in the slab's held underside, and the calculated crystal has none. They vary by a few μB a cell with the method and the k-mesh, at little cost in energy. r²SCAN+rVV10 would make the clean slab a stronger magnet, and 10 meV an atom lower than without spin, but that state isn't used.", "series": ["Thermal ALD on Ti₅Si₃(0001) with SiHCl3 and then H2, in which the metal's precursor changes", "Thermal ALD on Ti₅Si₃(0001) from Ti(CH3)2Cp2, in which the co-reactant changes", "Thermal ALD from Ti(CH3)2Cp2 and SiHCl3 and then H2, in which the film or its face changes"], "conditions": "Ti(CH3)2Cp2 at 10 Pa for 2 s, then SiHCl3 at 100 Pa for 10 s, then H2 at 100 Pa for 10 s, each followed by 5 s in vacuum.", "method": {"slab": "The slab was cut from the crystal at rev-vdW-DF2's lattice (a = 7.444, c = 5.105 Å), and is 7.7 Å thick, with its lowest 53% of atoms held and Si and Ti outermost. In rev-vdW-DF2 it had the lowest surface energy of 13 endings of 3 low-index faces that aren't polar, each in its smallest cell, at chemical potentials midway between those of the film's equilibria with its two neighbouring solids. It's a magnet in rev-vdW-DF2, with up to 0.3 μB on an atom, and the learned potentials that proposed its structures take no spin.", "dft": "Plane-wave PAW DFT in our DFT code. Each adsorbed fragment and each step was calculated alone on a slab about 11 to 14 Å wide. Learned potentials proposed poses and paths, and rev-vdW-DF2 gave the structures and the adsorbates' harmonic vibrations. r²SCAN+rVV10, optB88-vdW and RPBE are single points on those. optB88-vdW is close kin to rev-vdW-DF2, so their agreement shows little. RPBE has no dispersion, and can leave a molecule unbound on those structures, which acts as a false barrier to its landing, so its kinetics means little for bulky precursors. r²SCAN+rVV10 would make this slab a magnet, so for states with a moment it ran without spin, and rev-vdW-DF2's change with spin was added. ", "network": "The steps were listed by rule: the loss of each ligand, the scissions of small fragments, chosen transfers of H and of ligands, and the ways to volatile products. A step outside that list may be faster. A metal complex or silane that any of our cycles doses is taken only in the pose in which it lands, even where a step makes it on the face. Some have a form that is lower by 0.2 to about 2 eV, so such a step can be far too slow. A larger ligand breaks down only by the one or two routes that a rough search with the learned potential PET-MAD found easiest, and takes H in one order. That choice matters: for one Ru precursor, adding other cycles' carbon fragments cut the growth 7 to 600 times, and the precursor's own deposition thousands of times.", "rates": "Harmonic transition-state theory, on the adsorbates' own modes less a saddle's lowest, with those under 50 cm⁻¹ raised to that, and ideal gases with their full entropy. There's no tunnelling, and equivalent paths count once. Diffusion and a molecule's landing in its adsorbed state are assumed to have no barrier. An atom joins or leaves a solid, with no barrier, as a bare adatom. On a flat face a lone one usually lies well above the solid, so the last ligand may leave more easily at a real step or island. A metal atom can also do so with one of the face's O, as at a kink, and in a further run with one halogen. Either can give etching, which may or may not be real. Where DFT's layers of a compound film's own elements, or of Al or Zn, gather into islands, atoms also pass straight between those and the solids, which can speed etching as well as growth, though a step's values are a lone adatom's. Other atoms first have to leave theirs.", "simulation": "Our own mean-field rate equations, with 15 sites a nm² and nothing fitted to measurements, ran from the clean face for up to 100 cycles. Residues can go on building up for thousands, so even a growth that isn't marked as still changing may later fall, or stop. By-products never return, one with a metal, Si or B but no C or H leaves no faster than its vapour pressure in that functional allows (where it isn't also a reactant, and the calculated solids and 100 Pa of O2 can make it up; RPBE's is often many powers of ten above the others', and can give false etching), and the face keeps its structure. In a cycle, residues stay on top and block the face, and a solid that their chemical potentials favour is only noted. The precursor was also run by itself, on the steps that all its cycles on this face share, and once more with its metal's carbides, nitrides, oxides and phosphides free to grow and one atomic layer of the film within reach. Any carbon of its own can also become graphite, with no barrier, in a third such run, and in no other. In those three its own O, and its N except on a nitride, are crowded as its other fragments are. No other solid has a surface of its own, so the model can miss the growth of an oxide that ends a real window. The cycles ended sooner only where they repeated exactly, or were very slow to integrate. Any others are marked as still changing if their deposit varied by over 5% plus 0.005 atoms a nm² in the last 30, unless they swing. A swing's mean can depend on the time steps. The metal and each calculated compound of the film's two elements can grow, with no barrier to nucleation or to mixing, though a bare metal atom reaches a compound only through its pure solid, and one atomic layer of the earlier film can react in each cycle, or in the whole of a reactant's run by itself. Many windows rest on that depth. Si or B that nothing takes up stays adsorbed, so its dose limits itself by assumption. Bare foreign adatoms that are under 1e-20 a site name no solid, unless the face also holds islands of them, or bare carbon chains.", "crowding": "A fragment's binding weakens as in DFT's layers of it, or of one with the same two or more atoms other than H, and steeply beyond the densest, which a small cell can make too sharp for a large ligand. Any other, and NH3, is raised by the layer's spreading pressure times its van der Waals footprint, and if it's volatile by at most its binding. Any attraction in DFT's layers is left out, unless single atoms gather into islands. A gas with a calculated vapour pressure counts as volatile above 1e-4 Pa, a sharp switch that can itself start or stop the growth. Only this cycle's own layers lend their curves, so another cycle on this face may crowd the same fragment differently. A molecule that may lie on top of the layer takes almost no room, so one that evaporates slowly can pile up past a layer. A metal complex's saddle is raised as its reactants are, and any other by the mean of its two sides. There are no hydrogen bonds between unlike species, so NH3 and H2O are hindered too much. In 5678 of our rev-vdW-DF2 calculations of a fragment or a saddle in a layer of another, made after this rule was chosen, the mean rise was 0.52 eV, and 0.80 eV by this rule, whose mean error was 0.50 eV (77% of the rises' mean size). 40% of those layers were of O, CO, Cl or F, and 75% on pure metals. A full layer can jam, since a step's products need their whole size in it, which can give a false lack of growth. Growth can be very sensitive to those sizes: making one residue 7% smaller cut one cycle's a hundredfold, and giving fragments that differ only in H their own sizes, in place of one, moved some onsets by over 200 K, in several functionals alike. The model also assumes that H crowds only H, that bare metal atoms crowd only each other, that a co-reactant's own O, N, halogen, Si, B, Al or Zn species crowd only each other (but for O beside a halide or oxide precursor), and that all the rest crowd each other. In DFT's layers those groups do crowd each other. The assumption stands in for a real layer's defects and for reactions on top of it, so the groups' amounts can add up to more than a real face holds. One further run has a single group. Where a layer was calculated in two cells, and its lone fragment binds more strongly in the wider one than in the narrower, that gain is left out, as is any smaller repulsion."}, "checks_against_measurements": ["This model missed our pass mark against published processes (70% of each outcome right, and temperatures within 50 K, better than guessing their median and 75% in order). So did an earlier version, whose cases guided its changes. It ran at its own doses, on flat faces, and is fitted to no case, but wasn't built blind to any. Growth counted, self-limited or not, at any temperature that the paper tried, unless one foreign solid stayed favoured. The figures are rev-vdW-DF2's. Its new cases are too few for a pass. Of 6 processes that grew the metal, it grew it in 3, but all of those are just old cases with one more dose. In 6 that grew an oxide or a nitride, it grew no metal, but nothing else either. For 7 precursors, its temperatures of decomposition were a mean 219 K from the published ones (42% of the absolute temperature; +162 K with its sign), or 120 K (23%; +40 K) if their carbon can become graphite, against 85 K for guessing their median. Many of the published ones are only upper bounds, and one is disputed. On the old cases, which are no test of the changes, it grew the metal in 19 of the 24 that did (RPBE in 4, and rev-vdW-DF2 in 2 if every adsorbate crowds every other), and wrongly in 3 of the 11 that didn't. It was off by 78 K (16%; +58 K) in 18 lowest reported temperatures of growth, against 47 K for guessing, and by 267 K (50%; +255 K) in 8 of decomposition, or 126 K (24%; +37 K) with graphite, against 86 K. Temperatures outside 50 to 650 °C count as those ends, and without graphite 9 of the 15 precursors didn't decompose below 650 °C. Most of the processes that grew the metal burn the ligands of Ru, Rh or Ir, and none confirms the model's growth from a chloride, or of a silicide or an aluminide.", "The model also missed our pass mark on published processes for Co, Cu, Ni, Pt, W and four nitrides, with no silicide or aluminide among them. They were listed beforehand, but the model was then changed after runs on closely related cycles, and a few weren't calculated. In rev-vdW-DF2 it grew the metal in 13 of 15 that did (7 if every adsorbate crowds every other, and 4 in RPBE), though two of those were only a Cu precursor's own decomposition. The count stayed at 13 until more of nitrogen's steps were added, which made it 14, but that came after these results had been seen, so the gain is no test. It grew the metal in just 2 of 12 more that had been set aside as poorer tests. It grew a conducting nitride in 2 of 10 that did, and only from 450 °C. Of 28 that gave an oxide, another nitride or nothing, it wrongly grew the conductor in 11 (4 with that crowding), and nothing in 14. With O₂ or O₃ as the only co-reactant, all 12 processes of Co, Cu, Ni and W really gave oxides, but it gave the metal in 7. It was off by a mean 122 K (23% of the absolute temperature; +89 K with its sign) in 11 lowest reported temperatures of growth, most of all on the nitrides, against 79 K for guessing their median. In 11 temperatures of decomposition, many only bounds and none on Cu or Ni, it was off by 264 K (51%; +264 K), or 135 K (26%; +84 K) with graphite, against 66 K. Those figures count as 650 °C the 2 that didn't grow below that, and the 7 that didn't decompose (1 with graphite).", "Against the tabulated enthalpies of 26 whole reactions of 12 precursors (halides, carbonyls and RuO₄), for each molecule of precursor, the mean absolute error was 1.57 eV (47% of the mean size) in rev-vdW-DF2, 1.59 (47%) in r²SCAN+rVV10, 1.94 (57%) in optB88-vdW and 1.76 (52%) in RPBE. Every one was too far uphill in every method, so the methods' spread doesn't show this error. VASP repeated three of them in all but RPBE, and was a further 0.05 to 0.36 eV uphill (2% to 13% of the error). In rev-vdW-DF2, 93 differences between them of over 0.3 eV (5.1 on average) were 15% off, and 95% had the right sign. So rev-vdW-DF2 missed our pass mark (0.5 eV and 15%). For 3 that burn two precursors' ligands, the mean absolute error was 5.53 eV (8.9% of the mean size) in rev-vdW-DF2, 4.46 (7.1%) in r²SCAN+rVV10, 5.67 (9.1%) in optB88-vdW and 4.88 (7.8%) in RPBE. So rev-vdW-DF2 missed our pass mark (the same).", "Against 15 barriers of small molecules on Ru, Rh, Ir and NiAl, derived from measurements (three are those of functionals that match molecular beams, one of them RPBE), the mean absolute error was 0.41 eV (46% of the mean size) in rev-vdW-DF2, 0.50 (55%) in r²SCAN+rVV10, 0.35 (39%) in optB88-vdW and 0.16 (18%) in RPBE. On average rev-vdW-DF2 put the 7 from the gas 0.56 eV (77%) too low, the 5 splittings on the surface 0.29 eV (31%) too low and the 3 recombinations 0.28 eV (22%) too high. In rev-vdW-DF2, 29 differences between them of over 0.2 eV (0.87 on average) were 58% off, and 86% had the right sign. So rev-vdW-DF2 missed our pass mark (0.2 eV and 25%, with differences under 50% off and 85% right in sign). RPBE met it. Trends between faces are barely tested. No measured case had a halogen, a precursor or a large ligand, or was on Mo or a silicide.", "Against 9 binding energies of H, O and small molecules on Ru, Rh and Ir, derived from measurements, the mean absolute error was 0.33 eV (29% of the mean size) in rev-vdW-DF2, 0.49 (43%) in r²SCAN+rVV10, 0.33 (29%) in optB88-vdW and 0.29 (25%) in RPBE. In rev-vdW-DF2, all of them were too strong. RPBE's error is mostly that of NH₃ and two alkanes, which it binds too weakly or not at all. In rev-vdW-DF2, 7 differences between them of over 0.2 eV (0.61 on average) were 25% off, and 100% had the right sign. So rev-vdW-DF2 missed our pass mark (0.2 eV and 25%, with differences under 50% off and 85% right in sign). Trends between faces are barely tested. No measured case had a halogen, a precursor or a large ligand, or was on Mo or a compound."], "this_network": {"fragments": 86, "steps": {"with a saddle": 107, "with no saddle on their lowest proposed path": 9, "with an estimated top": 11, "dropped, since a fragment of theirs falls apart by itself": 1}, "layers": 14}, "how_steps_are_given": "Each functional's list is the reaction energy and the barrier (electronic, in eV), and log10 of the rate constant per second at 200, 300 and 400 °C. All are for the bare face, and count from reactants that lie apart, so crowding changes them. A rate is the constant times each reactant's coverage, and a landing's is for one site at its dose's pressure. The bonds and the prefactor are rev-vdW-DF2's, and the prefactor goes with the electronic barrier at 300 °C. The lists of fastest steps rank only scissions, chosen transfers and desorption, and not additions or most other reverse steps, which may be faster.", "cycle": {"simulation": "rev-vdW-DF2's at 350 °C", "outcome": "etching, with solid C favoured; a dose converts or removes nearly all of the main solid within reach, so the amounts may depend on that assumed depth", "route": "A closed route for one unit of film, which doesn't run at any useful rate. It's pieced together from the commonest steps in any of that simulation's cycles, with a preference for taking up a co-reactant and for ordinary by-products. On balance this route takes up no H2.", "net": {"reaction": "5 Ti(CH3)2Cp2(g) + 12 SiHCl3(g) → Ti5Si3(s) + 9 SiCl4(g) + 10 CpH(g) + 5 C2H4(g) + 6 H2(g)", "electronic energy, and free energy at 200, 300 and 400 °C with each gas at 1 bar, in eV": {"rev-vdW-DF2": [8.3, -0.63, -2.33, -3.98], "r²SCAN+rVV10": [10.34, 1.41, -0.29, -1.94], "optB88-vdW": [9.28, 0.34, -1.36, -3.01], "RPBE": [5.4, -3.54, -5.23, -6.89]}, "agreement": "The functionals agree on the sign at 300 °C, where they differ by up to 4.94 eV, or 215% of its mean size.", "by_other_methods": {"about": "Enthalpy at 298 K, partly from measurement. The gases and the solid's free atoms are in each method, in Gaussians, with rev-vdW-DF2's vibrations. The atoms condense by their elements' measured enthalpies of sublimation (CRC Handbook, 2000), and a compound forms from its elements in rev-vdW-DF2. It has no spin–orbit coupling, whose lowering of a heavy atom would put deposition further downhill. No rate or simulation uses it. Against the tabulated enthalpies of 12 reductions of gaseous halides and oxides by H₂, the mean absolute error was 0.46 eV (20% of the mean size) in ωB97M-V, 0.55 (23%) in ωB97M(2) and 0.35 (15%) in CCSD(T). So ωB97M-V missed our pass mark (0.5 eV and 15%). On the 26 reactions by which the slabs' methods were checked, the mean absolute error was 0.72 eV (21% of the mean size) in ωB97M-V, 0.85 (25%) in ωB97M(2) and 0.32 (9.4%) in CCSD(T). On the 3 that burn ligands, the mean absolute error was 1.68 eV (2.7% of the mean size) in ωB97M-V, 1.68 (2.7%) in ωB97M(2) and 0.32 (2.1%) in CCSD(T) (on the 1 that gave a value). No scored case had Rh or Ir.", "enthalpy_at_25_°C_eV": {"CCSD(T)": 7.98, "ωB97M-V": 5.27, "ωB97M(2)": 7.72}}}, "doses": [{"dose": "Ti(CH3)2Cp2", "sum": "5 Ti(CH3)2Cp2(g) → 5 Ti* + 10 cyclo[CCCCHCH]* + 5 C2H4(g) + 40 H*", "steps": [{"step": "Ti(CH3)2Cp2(g) → Ti(CH3)2Cp2*", "times": "5", "rev-vdW-DF2": [-1.81, 0.0, 3.7, 3.7, 3.7], "r²SCAN+rVV10": [-1.92, 0.0, 3.7, 3.7, 3.7], "optB88-vdW": [-1.82, 0.0, 3.7, 3.7, 3.7], "RPBE": [-0.14, 0.0, 0.1, -0.1, -0.2]}, {"step": "Ti(CH3)2Cp2* → Ti(CH2)(CH3)Cp2* + H*", "times": "5", "note": "Its top isn't a converged saddle, but is held where a learned potential's was.", "rev-vdW-DF2": [-1.99, 0.57, 9.0, 9.7, 10.2], "r²SCAN+rVV10": [-1.88, 0.71, 7.5, 8.5, 9.2], "optB88-vdW": [-1.64, 0.69, 7.6, 8.6, 9.3], "RPBE": [-0.64, 1.22, 2.0, 3.9, 5.3], "log10_prefactor": 14.7}, {"step": "Ti(CH2)(CH3)Cp2* → Ti(CH3)Cp2* + CH2*", "times": "5", "rev-vdW-DF2": [-1.8, 1.02, 0.2, 2.4, 3.9], "r²SCAN+rVV10": [-1.89, 0.95, 0.9, 3.0, 4.4], "optB88-vdW": [-1.75, 0.77, 2.9, 4.6, 5.8], "RPBE": [-1.6, 0.31, 7.7, 8.6, 9.2], "bonds_at_the_saddle": "Ti–C 3.02 Å", "log10_prefactor": 11.3}, {"step": "Ti(CH3)Cp2* → TiCp2* + CH3*", "times": "5", "rev-vdW-DF2": [-0.87, 0.62, 7.0, 8.1, 8.9], "r²SCAN+rVV10": [-0.93, 0.71, 6.0, 7.3, 8.2], "optB88-vdW": [-0.86, 0.6, 7.2, 8.3, 9.0], "RPBE": [-0.85, 0.56, 7.5, 8.6, 9.3], "bonds_at_the_saddle": "Ti–C 3.20 Å", "log10_prefactor": 13.5}, {"step": "TiCp2* → Ti(cyclo[CCHCHCHCH])(Cp)* + H*", "times": "5", "rev-vdW-DF2": [-1.16, 0.76, 4.8, 6.2, 7.1], "r²SCAN+rVV10": [-1.19, 0.68, 5.7, 6.9, 7.7], "optB88-vdW": [-1.13, 0.78, 4.6, 6.0, 7.0], "RPBE": [-1.44, 0.55, 7.1, 8.1, 8.8], "bonds_at_the_saddle": "C–H 1.48 Å", "log10_prefactor": 12.9}, {"step": "Ti(cyclo[CCHCHCHCH])(Cp)* → Ti(Cp)* + cyclo[CCHCHCHCH]*", "times": "5", "note": "Its top isn't a converged saddle, but is held where a learned potential's was.", "rev-vdW-DF2": [0.05, 0.7, 6.1, 7.2, 8.0], "r²SCAN+rVV10": [0.02, 0.66, 6.6, 7.6, 8.3], "optB88-vdW": [0.05, 0.69, 6.3, 7.3, 8.1], "RPBE": [-0.12, 1.0, 2.9, 4.5, 5.7], "log10_prefactor": 13.3}, {"step": "Ti(Cp)* → Ti(cyclo[CCHCHCHCH])* + H*", "times": "5", "rev-vdW-DF2": [-0.74, 0.77, 5.8, 6.9, 7.7], "r²SCAN+rVV10": [-0.78, 0.84, 5.1, 6.4, 7.3], "optB88-vdW": [-0.58, 0.88, 4.6, 6.0, 6.9], "RPBE": [-0.17, 1.09, 2.4, 4.2, 5.4], "bonds_at_the_saddle": "C–H 1.52 Å", "log10_prefactor": 13.7}, {"step": "Ti(cyclo[CCHCHCHCH])* → Ti* + cyclo[CCHCHCHCH]*", "times": "5", "rev-vdW-DF2": [0.32, 0.75, 4.6, 5.9, 6.9], "r²SCAN+rVV10": [0.43, 0.9, 3.0, 4.6, 5.8], "optB88-vdW": [0.36, 0.74, 4.7, 6.1, 7.1], "RPBE": [0.55, 0.95, 2.5, 4.3, 5.5], "bonds_at_the_saddle": "Ti–C 3.96 Å", "log10_prefactor": 12.6}, {"step": "cyclo[CCHCHCHCH]* → cyclo[CCCHCHCH]* + H*", "times": "10", "rev-vdW-DF2": [-1.62, 0.3, 10.9, 11.2, 11.5], "r²SCAN+rVV10": [-1.73, 0.31, 10.7, 11.1, 11.4], "optB88-vdW": [-1.61, 0.34, 10.4, 10.8, 11.1], "RPBE": [-1.49, 0.37, 10.1, 10.6, 10.9], "bonds_at_the_saddle": "C–H 1.44 Å", "log10_prefactor": 13.8}, {"step": "cyclo[CCCHCHCH]* → cyclo[CCCCHCH]* + H*", "times": "10", "rev-vdW-DF2": [-0.99, 1.29, 0.8, 2.9, 4.4], "r²SCAN+rVV10": [-1.05, 1.36, 0.0, 2.2, 3.8], "optB88-vdW": [-0.93, 1.37, -0.1, 2.2, 3.8], "RPBE": [-0.78, 1.44, -0.9, 1.5, 3.3], "bonds_at_the_saddle": "C–H 1.68 Å", "log10_prefactor": 14.2}, {"step": "CH3* → CH2* + H*", "times": "5", "rev-vdW-DF2": [-0.64, 1.09, 3.4, 5.2, 6.5], "r²SCAN+rVV10": [-0.66, 1.12, 3.1, 4.9, 6.2], "optB88-vdW": [-0.59, 1.14, 2.8, 4.7, 6.1], "RPBE": [-0.45, 1.13, 2.9, 4.8, 6.1], "bonds_at_the_saddle": "C–H 1.54 Å", "log10_prefactor": 14.8}, {"step": "2 CH2* → C2H4*", "times": "5", "rev-vdW-DF2": [0.51, 1.75, -7.0, -3.7, -1.3], "r²SCAN+rVV10": [0.52, 1.85, -8.0, -4.5, -2.1], "optB88-vdW": [0.42, 1.67, -6.2, -3.0, -0.8], "RPBE": [0.17, 1.54, -4.8, -1.8, 0.2], "bonds_at_the_saddle": "C–C 2.28 Å", "log10_prefactor": 11.7}, {"step": "C2H4* → C2H4(g)", "times": "5", "rev-vdW-DF2": [1.95, 1.95, -3.6, 0.0, 2.5], "r²SCAN+rVV10": [2.11, 2.11, -5.4, -1.5, 1.2], "optB88-vdW": [1.86, 1.86, -2.7, 0.7, 3.1], "RPBE": [1.07, 1.07, 5.8, 7.7, 9.1], "log10_prefactor": 17.1}]}, {"dose": "SiHCl3", "sum": "5 Ti* + 12 SiHCl3(g) + 10 cyclo[CCCCHCH]* + 40 H* → Ti5Si3(s) + 9 SiCl4(g) + 10 CpH(g) + 6 H2(g)", "steps": [{"step": "SiHCl3(g) → SiHCl3*", "times": "12", "rev-vdW-DF2": [-2.62, 0.0, 4.8, 4.8, 4.8], "r²SCAN+rVV10": [-2.68, 0.0, 4.8, 4.8, 4.8], "optB88-vdW": [-2.58, 0.0, 4.8, 4.8, 4.8], "RPBE": [-1.41, 0.0, 4.8, 4.8, 4.8]}, {"step": "SiHCl3* → SiHCl2* + Cl*", "times": "3", "rev-vdW-DF2": [-1.95, 0.05, 12.3, 12.4, 12.5], "r²SCAN+rVV10": [-2.05, 0.11, 11.7, 11.9, 12.1], "optB88-vdW": [-1.89, 0.02, 12.7, 12.7, 12.8], "RPBE": [-1.64, 0.17, 11.0, 11.3, 11.6], "bonds_at_the_saddle": "Cl–Si 2.46 Å", "log10_prefactor": 12.9}, {"step": "SiHCl3* → SiCl3* + H*", "times": "9", "rev-vdW-DF2": [-1.44, 0.3, 9.7, 10.2, 10.6], "r²SCAN+rVV10": [-1.54, 0.3, 9.7, 10.2, 10.6], "optB88-vdW": [-1.39, 0.33, 9.4, 10.0, 10.3], "RPBE": [-1.26, 0.35, 9.2, 9.8, 10.2], "bonds_at_the_saddle": "Si–H 2.09 Å", "log10_prefactor": 12.9}, {"step": "SiHCl2* → SiCl2* + H*", "times": "3", "rev-vdW-DF2": [-0.97, 0.27, 10.6, 11.0, 11.4], "r²SCAN+rVV10": [-0.96, 8.7, 9.5, 10.1], "optB88-vdW": [-0.98, 0.25, 10.8, 11.2, 11.5], "RPBE": [-0.89, 0.42, 9.0, 9.7, 10.2], "bonds_at_the_saddle": "Si–H 2.10 Å", "log10_prefactor": 13.4}, {"step": "cyclo[CCCCHCH]* + H* → cyclo[CCCHCHCH]*", "times": "10", "rev-vdW-DF2": [0.99, 2.27, -10.6, -6.4, -3.4], "r²SCAN+rVV10": [1.05, 2.41, -12.0, -7.6, -4.5], "optB88-vdW": [0.93, 2.3, -10.9, -6.6, -3.6], "RPBE": [0.78, 2.22, -10.0, -5.9, -3.0], "bonds_at_the_saddle": "C–H 1.68 Å", "log10_prefactor": 13.6}, {"step": "cyclo[CCCHCHCH]* + H* → cyclo[CCHCHCHCH]*", "times": "10", "rev-vdW-DF2": [1.62, 1.91, -6.7, -3.2, -0.8], "r²SCAN+rVV10": [1.73, 2.04, -8.1, -4.3, -1.7], "optB88-vdW": [1.61, 1.95, -7.1, -3.6, -1.0], "RPBE": [1.49, 1.86, -6.1, -2.7, -0.3], "bonds_at_the_saddle": "C–H 1.44 Å", "log10_prefactor": 13.6}, {"step": "cyclo[CCHCHCHCH]* + H* → (Cp)*", "times": "10", "rev-vdW-DF2": [0.9, 1.66, -4.7, -1.6, 0.6], "r²SCAN+rVV10": [1.01, 1.79, -6.0, -2.7, -0.4], "optB88-vdW": [0.83, 1.65, -4.6, -1.5, 0.7], "RPBE": [0.69, 1.54, -3.4, -0.5, 1.5], "bonds_at_the_saddle": "C–H 1.53 Å", "log10_prefactor": 13.0}, {"step": "(Cp)* + H* → CpH*", "times": "10", "rev-vdW-DF2": [1.38, 1.88, -6.7, -3.3, -0.8], "r²SCAN+rVV10": [1.42, 2.0, -8.0, -4.3, -1.7], "optB88-vdW": [1.42, 1.95, -7.5, -3.9, -1.4], "RPBE": [1.39, 1.88, -6.8, -3.3, -0.9], "bonds_at_the_saddle": "C–H 1.45 Å", "log10_prefactor": 13.3}, {"step": "CpH* → CpH(g)", "times": "10", "rev-vdW-DF2": [2.26, 2.26, -5.9, -1.8, 1.1], "r²SCAN+rVV10": [2.37, 2.37, -7.2, -2.8, 0.2], "optB88-vdW": [2.1, 2.1, -4.2, -0.4, 2.3], "RPBE": [0.77, 0.77, 9.9, 11.3, 12.2], "log10_prefactor": 18.1}, {"step": "SiCl2* → SiCl* + Cl*", "times": "3", "rev-vdW-DF2": [-0.86, 0.64, 6.3, 7.5, 8.3], "r²SCAN+rVV10": [-0.87, 0.63, 6.3, 7.5, 8.3], "optB88-vdW": [-0.82, 0.59, 6.7, 7.8, 8.6], "RPBE": [-0.66, 8.3, 9.1, 9.7], "bonds_at_the_saddle": "Si–Cl 3.13 Å", "log10_prefactor": 13.1}, {"step": "SiCl* → Cl* + Si*", "times": "3", "rev-vdW-DF2": [-1.47, 0.06, 11.9, 12.0, 12.0], "r²SCAN+rVV10": [-1.6, 0.08, 11.6, 11.8, 11.9], "optB88-vdW": [-1.46, 0.03, 12.1, 12.2, 12.2], "RPBE": [-1.27, 0.06, 11.9, 12.0, 12.0], "bonds_at_the_saddle": "Si–Cl 2.59 Å", "log10_prefactor": 12.5}, {"step": "SiCl3* + Cl* → SiCl4*", "times": "9", "rev-vdW-DF2": [2.46, 2.48, -13.1, -8.5, -5.3], "r²SCAN+rVV10": [2.62, 2.65, -15.0, -10.1, -6.6], "optB88-vdW": [2.39, 2.4, -12.3, -7.8, -4.7], "RPBE": [2.21, 2.21, -10.3, -6.2, -3.3], "bonds_at_the_saddle": "Cl–Si 2.79 Å", "log10_prefactor": 13.2}, {"step": "SiCl4* → SiCl4(g)", "times": "9", "rev-vdW-DF2": [2.35, 2.35, -8.3, -4.1, -1.2], "r²SCAN+rVV10": [2.31, 2.31, -7.9, -3.8, -0.9], "optB88-vdW": [2.35, 2.35, -8.2, -4.1, -1.1], "RPBE": [0.93, 0.93, 6.8, 8.4, 9.4], "log10_prefactor": 16.6}, {"step": "2 H* → H2*", "times": "6", "rev-vdW-DF2": [2.3, 2.41, -12.1, -7.6, -4.4], "r²SCAN+rVV10": [2.49, 2.59, -14.1, -9.2, -5.8], "optB88-vdW": [2.28, 2.4, -12.1, -7.5, -4.4], "RPBE": [2.16, 2.29, -10.9, -6.5, -3.5], "bonds_at_the_saddle": "H–H 0.84 Å", "log10_prefactor": 13.6}, {"step": "H2* → H2(g)", "times": "6", "rev-vdW-DF2": [0.38, 0.38, 10.9, 11.4, 11.8], "r²SCAN+rVV10": [0.42, 0.42, 10.5, 11.1, 11.5], "optB88-vdW": [0.36, 0.36, 11.2, 11.7, 12.0], "RPBE": [0.17, 0.17, 13.0, 13.1, 13.1], "log10_prefactor": 14.8}, {"step": "Ti* → Ti(s)", "times": "5", "reaction_energy_eV": {"rev-vdW-DF2": 0.0, "r²SCAN+rVV10": -0.03, "optB88-vdW": -0.03, "RPBE": 0.03}}, {"step": "Ti(s) + Si* → TiSi(s)", "times": "5", "reaction_energy_eV": {"rev-vdW-DF2": -1.29, "r²SCAN+rVV10": -1.45, "optB88-vdW": -1.22, "RPBE": -1.39}}, {"step": "5/2 TiSi(s) → 1/2 Ti5Si3(s) + Si*", "times": "2", "reaction_energy_eV": {"rev-vdW-DF2": 0.51, "r²SCAN+rVV10": 0.6, "optB88-vdW": 0.47, "RPBE": 0.6}}]}]}, "competing_reactions": {"fastest_steps_of_each_reactant_and_ligand": {"Ti(CH3)2Cp2*": [{"step": "Ti(CH3)2Cp2* → Ti(CH2)(CH3)Cp2* + H*", "values": "as above"}, {"step": "Ti(CH3)2Cp2* → Ti(cyclo[CCHCHCHCH])(CH3)2(Cp)* + H*", "rev-vdW-DF2": [-1.57, 0.46, 8.7, 9.4, 9.9], "r²SCAN+rVV10": [-1.55, 0.54, 7.9, 8.7, 9.3], "optB88-vdW": [-1.44, 0.47, 8.6, 9.3, 9.8], "RPBE": [-0.82, 0.74, 5.7, 6.9, 7.8], "bonds_at_the_saddle": "C–H 1.72 Å", "log10_prefactor": 13.4}, {"step": "Ti(CH3)2Cp2* → Ti(CH3)2(Cp)* + (Cp)*", "note": "Its top isn't a converged saddle, but is held where a learned potential's was.", "rev-vdW-DF2": [-2.51, 8.4, 9.2, 9.7], "r²SCAN+rVV10": [-2.44, 0.42, 8.6, 9.3, 9.8], "optB88-vdW": [-2.22, 0.42, 8.6, 9.4, 9.9], "RPBE": [-1.46, 8.4, 9.2, 9.7], "log10_prefactor": 13.1}, {"step": "Ti(CH3)2Cp2* → Ti(CH3)2Cp2(g)", "rev-vdW-DF2": [1.81, 1.81, -1.1, 2.2, 4.6], "r²SCAN+rVV10": [1.92, 1.92, -2.3, 1.3, 3.7], "optB88-vdW": [1.82, 1.82, -1.2, 2.2, 4.5], "RPBE": [0.14, 0.14, 13.0, 13.1, 13.1], "log10_prefactor": 18.2}], "SiHCl3*": [{"step": "SiHCl3* → SiHCl2* + Cl*", "values": "as above"}, {"step": "SiHCl3* → SiCl3* + H*", "values": "as above"}, {"step": "SiHCl3* → SiHCl3(g)", "rev-vdW-DF2": [2.62, 2.62, -10.5, -5.7, -2.4], "r²SCAN+rVV10": [2.68, 2.68, -11.1, -6.3, -2.9], "optB88-vdW": [2.58, 2.58, -10.0, -5.3, -2.1], "RPBE": [1.41, 1.41, 2.5, 4.9, 6.6], "log10_prefactor": 17.3}], "H2*": [{"step": "H2* → 2 H*", "rev-vdW-DF2": [-2.3, 0.1, 11.6, 11.7, 11.8], "r²SCAN+rVV10": [-2.49, 0.1, 11.6, 11.8, 11.9], "optB88-vdW": [-2.28, 0.12, 11.4, 11.6, 11.7], "RPBE": [-2.16, 0.12, 11.4, 11.6, 11.7], "bonds_at_the_saddle": "H–H 0.84 Å", "log10_prefactor": 12.7}, {"step": "H2* → H2(g)", "values": "as above"}], "CH3*": [{"step": "CH3* → CH2* + H*", "values": "as above"}, {"step": "CH3* → CH3(g)", "rev-vdW-DF2": [3.22, 3.22, -16.3, -10.5, -6.4], "r²SCAN+rVV10": [3.15, 3.15, -15.5, -9.9, -5.9], "optB88-vdW": [3.12, 3.12, -15.3, -9.7, -5.7], "RPBE": [2.5, 2.5, -8.7, -4.2, -1.1], "log10_prefactor": 17.8}], "(Cp)*": [{"step": "(Cp)* → cyclo[CCHCHCHCH]* + H*", "rev-vdW-DF2": [-0.9, 0.76, 6.1, 7.3, 8.1], "r²SCAN+rVV10": [-1.01, 0.78, 5.9, 7.1, 8.0], "optB88-vdW": [-0.83, 0.82, 5.4, 6.8, 7.7], "RPBE": [-0.69, 0.85, 5.1, 6.5, 7.4], "bonds_at_the_saddle": "C–H 1.53 Å", "log10_prefactor": 14.0}]}, "the_precursor_alone": {"about": "One dose and purge of the precursor on the clean face at 400 °C, in rev-vdW-DF2's simulation.", "gases_given_off_less_taken_up_per_nm2": {"H2(g)": 3.4, "Ti(CH3)2Cp2(g)": -0.81}, "left_on_each_nm2": {"H*": 2.1, "cyclo[CCCCHCH]*": 1.6, "C*": 0.82, "Ti*": 0.81, "C2H2*": 0.39}, "one_of_its_routes": "Ti(CH3)2Cp2(g) → Ti* + 2 cyclo[CCCCHCH]* + 5 H2(g) + C2H2*", "steps": [{"step": "Ti(CH3)2Cp2(g) → Ti(CH3)2Cp2*", "values": "as above"}, {"step": "Ti(CH3)2Cp2* → Ti(CH3)2(Cp)* + (Cp)*", "values": "as above"}, {"step": "Ti(CH3)2(Cp)* → Ti(CH3)(Cp)* + CH3*", "rev-vdW-DF2": [-0.91, 0.41, 7.9, 8.6, 9.2], "r²SCAN+rVV10": [-0.93, 0.49, 7.1, 8.0, 8.6], "optB88-vdW": [-0.85, 7.6, 8.4, 9.0], "RPBE": [-0.77, 0.49, 7.0, 7.9, 8.6], "bonds_at_the_saddle": "Ti–C 2.78 Å", "log10_prefactor": 12.3}, {"step": "Ti(CH3)(Cp)* → Ti(Cp)* + CH3*", "rev-vdW-DF2": [-0.81, 0.61, 6.2, 7.5, 8.4], "r²SCAN+rVV10": [-0.83, 0.68, 5.4, 6.9, 7.9], "optB88-vdW": [-0.84, 0.6, 6.4, 7.6, 8.5], "RPBE": [-1.29, 0.27, 9.9, 10.5, 11.0], "bonds_at_the_saddle": "Ti–C 2.62 Å", "log10_prefactor": 12.9}, {"step": "Ti(Cp)* → Ti(cyclo[CCHCHCHCH])* + H*", "values": "as above"}, {"step": "Ti(cyclo[CCHCHCHCH])* → Ti* + cyclo[CCHCHCHCH]*", "values": "as above"}, {"step": "(Cp)* → cyclo[CCHCHCHCH]* + H*", "values": "as above"}, {"step": "cyclo[CCHCHCHCH]* → cyclo[CCCHCHCH]* + H*", "times": "2", "values": "as above"}, {"step": "cyclo[CCCHCHCH]* → cyclo[CCCCHCH]* + H*", "times": "2", "values": "as above"}, {"step": "CH3* → CH2* + H*", "times": "2", "values": "as above"}, {"step": "CH2* → CH* + H*", "times": "2", "rev-vdW-DF2": [-0.99, 0.52, 7.9, 8.8, 9.3], "r²SCAN+rVV10": [-1.1, 0.53, 7.8, 8.6, 9.2], "optB88-vdW": [-1.02, 0.53, 7.8, 8.7, 9.3], "RPBE": [-1.0, 0.49, 8.2, 9.0, 9.6], "bonds_at_the_saddle": "C–H 1.58 Å", "log10_prefactor": 13.3}, {"step": "2 CH* → C2H2*", "rev-vdW-DF2": [-0.47, 1.39, -2.3, 0.3, 2.1], "r²SCAN+rVV10": [-0.4, 1.49, -3.4, -0.6, 1.3], "optB88-vdW": [-0.41, 1.38, -2.3, 0.3, 2.2], "RPBE": [-0.48, 1.34, -1.8, 0.7, 2.5], "bonds_at_the_saddle": "C–C 2.36 Å", "log10_prefactor": 12.5}, {"step": "2 H* → H2*", "times": "5", "values": "as above"}, {"step": "H2* → H2(g)", "times": "5", "values": "as above"}]}, "by_thermodynamics": {"about": "Each reactant's most favourable overall reaction by itself or with the film, whatever its rate, among the calculated solids and this network's gases, by rev-vdW-DF2's free energy at 300 °C.", "Ti(CH3)2Cp2": {"reaction": "76/5 Ti5Si3(s) + Ti(CH3)2Cp2(g) → 57/5 Ti5Si4(s) + 8 TiH2(s) + 12 TiC(s)", "electronic energy, and free energy at 200, 300 and 400 °C with each gas at 1 bar, in eV": {"rev-vdW-DF2": [-22.35, -21.2, -20.69, -20.15], "r²SCAN+rVV10": [-23.09, -21.93, -21.42, -20.89], "optB88-vdW": [-23.26, -22.11, -21.6, -21.06], "RPBE": [-13.84, -12.68, -12.17, -11.64]}, "agreement": "The functionals agree on the sign at 300 °C, where they differ by up to 9.43 eV, or 50% of its mean size."}, "SiHCl3": {"reaction": "13/5 Ti5Si3(s) + SiHCl3(g) → 11/5 Ti5Si4(s) + 3/2 TiCl2(s) + 1/2 TiH2(s)", "electronic energy, and free energy at 200, 300 and 400 °C with each gas at 1 bar, in eV": {"rev-vdW-DF2": [-3.47, -2.26, -2.03, -1.79], "r²SCAN+rVV10": [-3.56, -2.35, -2.11, -1.88], "optB88-vdW": [-3.7, -2.49, -2.25, -2.01], "RPBE": [-1.54, -0.33, -0.09, 0.15]}, "agreement": "The functionals agree on the sign at 300 °C, where they differ by up to 2.16 eV, or 133% of its mean size."}, "H2": "none"}, "decomposition_in_the_gas": {"method": "Single points in Gaussian bases in our DFT code, on PBE0-D3(BJ) structures, for the single steps that a search with the learned potential OrbMol-v2 found likeliest. Saddles have transition-state theory's rates, and bonds that break without one a ceiling, from rejoining at every collision. The rates are for 10 Pa of the vapour in 100 Pa of N2, and are forward ones alone, so less is lost where the products rejoin. Surfaces, chains and routes of several steps aren't counted, and can be far faster. Against 5 measured rates of silanes' and aluminium alkyls' eliminations at high pressure, the rates were off by a mean factor of 18.1 in ωB97M-V, 19.8 in PBE0-D3(BJ) and 86.0 in r²SCAN-D4. As free-energy barriers, in ωB97M-V, 8 differences between them of over 0.2 eV (0.68 on average) were 29% off, and 100% had the right sign. So ωB97M-V missed our pass mark (tenfold, with differences under 50% off and 85% right in sign). No transition metal's rate was checked, nor the slowing at low pressure. These rates aren't in the simulation.", "Ti(CH3)2Cp2": {"fastest_at_400_°C": "Ti(CH3)2Cp2 → Ti(CH3)Cp2 + CH3", "log10 of a ceiling on the calculated channels' forward rate per second at 200, 300 and 400 °C": {"ωB97M-V": [1.0, 4.1, 6.0], "PBE0-D3(BJ)": [1.0, 4.1, 6.0], "r²SCAN-D4": [0.5, 3.6, 5.8], "ωB97M(2)": [-0.6, 2.1, 4.5], "CCSD(T)": [-0.4, 2.2, 4.4]}}, "SiHCl3": {"fastest_at_400_°C": "SiHCl3 → SiCl2 + HCl", "log10 of the calculated channels' forward rate per second at 200, 300 and 400 °C": {"ωB97M-V": [-18.0, -12.5, -8.6], "PBE0-D3(BJ)": [-16.2, -11.0, -7.4], "r²SCAN-D4": [-15.6, -10.5, -7.0], "ωB97M(2)": [-18.8, -13.1, -9.2], "CCSD(T)": [-18.4, -12.8, -8.9]}}, "H2": {"fastest_at_400_°C": "H2 → 2 H", "log10 of a ceiling on the calculated channels' forward rate per second at 200, 300 and 400 °C": {"ωB97M-V": [-39.8, -31.6, -25.8], "PBE0-D3(BJ)": [-38.0, -30.1, -24.5], "r²SCAN-D4": [-39.4, -31.3, -25.6], "ωB97M(2)": [-39.8, -31.6, -25.8], "CCSD(T)": [-40.2, -31.9, -26.1]}}}}, "simulated_growth": {"about": "Simulated every 25 °C. Growth is the metal's atoms a nm² in the last cycle, and counts from 0.15. It's unlimited, as in chemical vapour deposition, if it's over 30 or if a dose of the precursor by itself still deposits over a quarter as much after 200 to 1,900 s of it, on the shared steps, which lack any traps or routes that this cycle's add. That deposit may then still be changing, by tenfold or more. What one reactant deposits otherwise is named at about that share, and etching is a net loss of the metal. Such rates assume an endless supply of gas. Self-limited growth needn't be saturated, since the cycle may clear the residues that stop a reactant by itself. A window is where growth is self-limited, the metal's share of the deposit is within 9 at.% of the film's, the precursor doesn't go on depositing with its residues, and no foreign solid is named. One is named only if it's favoured at the end of every dose (in unlimited growth, of the precursor's), among the elements and the incomplete set of compounds, nearly all binary, that were calculated. The face also has to hold over one atom a nm² of each of its foreign elements, even if only in whole ligands, so a solid may be favoured within a window too. Of several, the one that gains most for each of its atoms is named, though another may be more stable. All four functionals put every checked deposition from a halide, a carbonyl or RuO4 too far uphill, by about half of its enthalpy's mean size, so a lack of growth, or etching, may be false even where they agree.", "doubt": "The precursor's carbon has no sink in the model's main runs, so any that stays shuts the face, and limits the growth by assumption. A lack of deposition by the precursor alone, or a window's upper end, is therefore no sign that it's stable. In the other limit, if its carbon can also become graphite with no barrier, which may be too easy, the precursor alone still stops up to 650 °C in rev-vdW-DF2. Other residues, or fragments that don't reach bare C, can still shut the face, so that is no sign of stability either. In rev-vdW-DF2, optB88-vdW and RPBE the equations couldn't be integrated at some temperatures up to 400 °C, which count as giving no growth. In rev-vdW-DF2 at 300 to 350 °C a dose converts or removes nearly all of the main solid in the one layer within reach, so with a deeper reach it might go on.", "rev-vdW-DF2": {"outcomes": {"50 to 125 °C": "no growth of Ti5Si3, with solid TiCl3 favoured", "150 °C": "no growth of Ti5Si3", "175 to 200 °C": "no growth of Ti5Si3, with solid TiC favoured", "225 to 275 °C": "etching, with solid TiC favoured", "300 to 325 °C": "etching; a dose converts or removes nearly all of the main solid within reach, so the amounts may depend on that assumed depth", "350 °C": "etching, with solid C favoured; a dose converts or removes nearly all of the main solid within reach, so the amounts may depend on that assumed depth", "375 to 400 °C": "the equations couldn't be integrated", "425 to 650 °C": "etching, with solid C favoured; a dose converts or removes nearly all of the main solid within reach, so the amounts may depend on that assumed depth"}, "°C": [100, 150, 200, 250, 300, 350], "Ti in a cycle": [0, 0, -0.1, -0.56, -3.8, -9.4], "Si in a cycle": [0, 0, -0.06, -0.34, -2.3, -5.6], "Ti from the precursor alone, with no sink for its carbon": [0, 0, 0, 0, 0, 0], "Ti from the precursor alone, if its residues can form solids, and its carbon graphite, with no barrier": [0, 0, 0, 0, 0, 0], "C left in broken ligands by its first dose": [9.3, 9.4, 9.4, 9.1, 9.2, 10], "at_200_°C_where_the_cycles_give_no_growth": {"left_on_each_nm2": {"H*": 3.5, "Ti(cyclo[CCHCHCHCH])(Cp)*": 0.63}}}, "r²SCAN+rVV10": {"°C": [100, 150, 200, 250, 300, 350, 400], "Ti in a cycle": [0, -0.012, -0.0061, -0.094, -5.6], "Si in a cycle": [0, 0, 0, -0.056, -3.4], "Ti from the precursor alone, with no sink for its carbon": [0, 0, 0, 0, 0, 0, 0], "Ti from the precursor alone, if its residues can form solids, and its carbon graphite, with no barrier": [0, 0, 0, 0, 0, 0, 0], "C left in broken ligands by its first dose": [9.0, 9.5, 9.6, 9.2, 9.1, 9.5, 10]}, "optB88-vdW": {"outcomes": {"50 to 125 °C": "no growth of Ti5Si3, with solid TiCl3 favoured", "150 to 175 °C": "no growth of Ti5Si3, with solid TiC favoured", "200 to 275 °C": "etching, with solid TiC favoured", "300 to 325 °C": "etching; a dose converts or removes nearly all of the main solid within reach, so the amounts may depend on that assumed depth", "350 to 375 °C": "the equations couldn't be integrated", "400 to 650 °C": "etching, with solid C favoured; a dose converts or removes nearly all of the main solid within reach, so the amounts may depend on that assumed depth"}, "°C": [100, 150, 200, 250, 300, 400], "Ti in a cycle": [0, -0.0052, -0.2, -1.2, -9.4, -9.4], "Si in a cycle": [0, 0, -0.12, -0.74, -5.6, -5.6], "Ti from the precursor alone, with no sink for its carbon": [0, 0, 0, 0, 0, 0], "Ti from the precursor alone, if its residues can form solids, and its carbon graphite, with no barrier": [0, 0, 0, 0, 0, 0], "C left in broken ligands by its first dose": [9.3, 9.4, 9.4, 9.2, 9.6, 10], "at_175_°C_where_the_cycles_give_no_growth": {"left_on_each_nm2": {"CH2*": 2.6, "SiCl3*": 2.5}}}, "RPBE": {"outcomes": {"50 to 175 °C": "no growth of Ti5Si3", "200 to 250 °C": "etching", "275 °C": "etching; a dose converts or removes nearly all of the main solid within reach, so the amounts may depend on that assumed depth", "300 to 400 °C": "the equations couldn't be integrated", "425 to 650 °C": "etching; a dose converts or removes nearly all of the main solid within reach, so the amounts may depend on that assumed depth"}, "°C": [100, 150, 200, 250], "Ti in a cycle": [0, -0.027, -0.36], "Si in a cycle": [0, -0.016, -0.21, -1.4], "Ti from the precursor alone, with no sink for its carbon": [0, 0, 0, 0], "Ti from the precursor alone, if its residues can form solids, and its carbon graphite, with no barrier": [0, 0, 0, 0], "C left in broken ligands by its first dose": [0, 0.0052, 0.011, 0.02], "at_175_°C_where_the_cycles_give_no_growth": {"left_on_each_nm2": {"Cl*": 3.1, "SiCl3*": 0.13, "C*": 0.12}}}, "rev-vdW-DF2, if every adsorbate crowds every other": {"50 to 100 °C": "no growth of Ti5Si3, with solid TiCl3 favoured", "125 to 225 °C": "no growth of Ti5Si3, with solid TiC favoured", "250 to 300 °C": "etching, with solid TiC favoured", "325 to 350 °C": "etching, with solid TiC favoured; a dose converts or removes nearly all of the main solid within reach, so the amounts may depend on that assumed depth", "375 to 625 °C": "etching, with solid TiC favoured", "650 °C": "etching, with solid TiC favoured; a dose converts or removes nearly all of the main solid within reach, so the amounts may depend on that assumed depth"}, "rev-vdW-DF2, if a metal atom can join or leave the film with one halogen, as at a kink": {"50 to 125 °C": "no growth of Ti5Si3, with solid TiCl3 favoured", "150 °C": "no growth of Ti5Si3", "175 to 200 °C": "no growth of Ti5Si3, with solid TiC favoured", "225 to 275 °C": "etching, with solid SiC favoured", "300 to 325 °C": "etching; a dose converts or removes nearly all of the main solid within reach, so the amounts may depend on that assumed depth", "350 °C": "etching, with solid C favoured; a dose converts or removes nearly all of the main solid within reach, so the amounts may depend on that assumed depth", "375 to 400 °C": "the equations couldn't be integrated", "425 to 450 °C": "etching, with solid C favoured; a dose converts or removes nearly all of the main solid within reach, so the amounts may depend on that assumed depth", "475 °C": "the equations couldn't be integrated", "500 to 650 °C": "etching, with solid C favoured; a dose converts or removes nearly all of the main solid within reach, so the amounts may depend on that assumed depth"}}, "one_simulated_cycle": {"about": "Cycle 100 of rev-vdW-DF2's simulation at 350 °C, on each nm². Only the largest amounts are given.", "doses": [{"dose": "Ti(CH3)2Cp2", "gases_given_off_less_taken_up": {"H2(g)": 0.012}, "left_after_its_purge": {"Cl*": 2.2, "H*": 2.1, "C*": 1.7, "cyclo[CCCCHCH]*": 1.6, "TiCl3*": 0.57, "CHCHC*": 0.17}, "change_in_solids": {"Ti5Si3(s)": -0.47, "Ti5Si4(s)": 0.35}}, {"dose": "SiHCl3", "gases_given_off_less_taken_up": {"SiHCl3(g)": -160, "SiH2Cl2(g)": 68, "SiCl4(g)": 56, "SiCl2(g)": 42, "H2(g)": 12, "TiCl4(g)": 9.4, "SiH3Cl(g)": 0.062}, "left_after_its_purge": {"Cl*": 4.0, "H*": 2.1, "C*": 1.7, "cyclo[CCCCHCH]*": 1.6, "CHCHC*": 0.17, "C2H2*": 0.096}, "change_in_solids": {"Ti5Si3(s)": -1.4, "Ti5Si4(s)": -0.35}}, {"dose": "H2", "gases_given_off_less_taken_up": {"SiHCl3(g)": 0.13, "H2(g)": -0.077}, "left_after_its_purge": {"Cl*": 3.9, "H*": 2.2, "C*": 1.7, "cyclo[CCCCHCH]*": 1.6, "CHCHC*": 0.17, "C2H2*": 0.096}, "change_in_solids": {}}]}, "simulated_window_up_to_400_°C": {"rev-vdW-DF2": "none", "r²SCAN+rVV10": "none", "optB88-vdW": "none", "RPBE": "none", "agreement": "No functional has one.", "rev-vdW-DF2, if every adsorbate crowds every other": "none", "rev-vdW-DF2, if a metal atom can join or leave the film with one halogen, as at a kink": "none"}}